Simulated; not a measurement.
{"formula": "V2OF5", "space_group": "P1", "property": "band gap", "method": {"name": "HSE06, without phonons or spin–orbit coupling", "program": "dft", "known_error": "In our tests on seven magnetic oxides of Ti or V, HSE06's gap was 0.9 to 2.2 eV wider than the measured one."}, "notes": ["The least direct gap is taken within one spin.", "Excitations within a partly filled d shell can absorb light far below this gap.", "Coordinates of k are in the reciprocal axes of the conventional cell.", "The remaining notes are on the crystal's structure and ground state.", "r²SCAN+U can choose the wrong magnetic order, or give one to a crystal that really has none."], "caution": "The crystal's structure or ground state is in some doubt; see the notes after the results.", "structure": {"cell": {"a": 5.137, "b": 5.326, "c": 12.572, "alpha": 88.12, "beta": 89.51, "gamma": 61.28}, "sites": [["V", "1a", 0, 0, 0], ["V", "1a", 0.0073, 0.0062, 0.4883], ["V", "1a", 0.2976, 0.3724, 0.1596], ["V", "1a", 0.3248, 0.3466, 0.6648], ["V", "1a", 0.6417, 0.6897, 0.333], ["V", "1a", 0.6885, 0.6628, 0.821], ["O", "1a", 0.0941, 0.656, 0.0844], ["O", "1a", 0.2467, 0.8818, 0.3903], ["O", "1a", 0.9312, 0.5388, 0.7254], ["F", "1a", 0.064, 0.4758, 0.2861], ["F", "1a", 0.1288, 0.1323, 0.1195], ["F", "1a", 0.1874, 0.2234, 0.5468], ["F", "1a", 0.2582, 0.685, 0.5854], ["F", "1a", 0.387, 0.8237, 0.9413], ["F", "1a", 0.3938, 0.0069, 0.7453], ["F", "1a", 0.4619, 0.4734, 0.7838], ["F", "1a", 0.542, 0.5281, 0.2167], ["F", "1a", 0.5826, 0.0137, 0.2486], ["F", "1a", 0.6034, 0.1868, 0.0534], ["F", "1a", 0.7106, 0.3528, 0.4174], ["F", "1a", 0.7364, 0.1431, 0.6116], ["F", "1a", 0.7777, 0.8183, 0.4513], ["F", "1a", 0.8486, 0.8959, 0.8807], ["F", "1a", 0.9141, 0.3657, 0.9243]], "relaxed_in": "r²SCAN+U (U = 1 eV on V)", "starting_structure": "a calculated one from the Materials Project"}, "values": {"band_gap_eV": 2.78, "gap_type": "indirect", "valence_top_at": "zone-boundary point k = (0, 0.5, 0.5)", "conduction_bottom_at": "Γ", "least_direct_gap_eV": 2.89, "least_direct_gap_at": "zone-boundary point k = (0, 0.5, 0)", "sizes_of_the_largest_moments_within_atomic_spheres_μB": {"V": 1.49, "O": 0.17}}, "ground_state": {"method": "r²SCAN+U", "program": "dft", "energy_above_hull_meV_per_atom": 0, "band_gap_eV": 1.34, "magnetic_order": "ferromagnetic", "kind_of_order_is_decided_in_this_method": false}, "notes_on_the_results": {"notes": ["Both edges belong to the majority spin.", "The remaining notes are on the crystal's structure and ground state.", "The magnetic order is undecided, since the lowest states are too close to rank with confidence.", "The gap depends on the order: in r²SCAN+U and on the same k-points, another state, with a net moment of 1.0 μB per formula unit, has a gap that is 0.12 eV wider."]}, "run_times": {"this_property": ["HSE06 single point with band energies (24 atoms, 24 k-points, bands at 6 k-points, spin-polarised): 2.5 min on 16 vCPUs (AMD EPYC)."]}}